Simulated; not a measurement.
{"formula": "C9H6F3NOS", "space_group": "P2_1", "property": "Bader charges", "method": {"name": "r²SCAN+rVV10, with Bader's analysis of the density", "program": "our DFT code", "known_error": "In our tests on over 100 crystals, our DFT code's and VASP's mean charges of an element differed by 0.01 e in the median, and by about 0.3 e at most, in perchlorates, where our DFT code's match a calculation with all the electrons."}, "notes": ["Sites are numbered by element in the order of the structure's list, and are given only where an element's atoms differ by 0.05 e or more.", "A Bader charge is not an oxidation state: in a salt it's usually smaller, and in an alloy it also counts how the atoms share the space.", "Our own script averages the atoms' charges, and gives any maximum of the density on a bond between two like atoms of a non-metal or metalloid to those atoms.", "The remaining notes are on the crystal's structure and ground state.", "In a crystal of molecules, the gap in r²SCAN+rVV10 was typically 35 to 45% narrower than by G₀W₀ in our tests."], "values": {"mean_charges_e": {"C": 0.36, "H": 0.17, "O": -1.18, "N": -1.29, "S": 0.29, "F": -0.68}, "charges_of_unlike_sites_e": {"C1": 0.52, "C2": -0.24, "C3": 0.67, "C4": 0.45, "C5": 0.01, "C6": 1.86, "C7": -0.02, "C8": -0.02, "C9": -0.03, "H1": 0.63, "H2": 0.09, "H3": 0.08, "H4": 0.08, "H5": 0.08, "H6": 0.06}, "mean_basin_volumes_Å3": {"C": 9.0, "H": 5.7, "O": 16.1, "N": 14.8, "S": 24.0, "F": 15.5}}, "structure": {"cell": {"a": 8.86, "b": 5.373, "c": 9.929, "beta": 105.48}, "sites": [["C", "2a", 0.0326, 0, 0.3121], ["C", "2a", 0.1393, 0.5694, 0.9209], ["C", "2a", 0.1554, 0.0168, 0.4505], ["C", "2a", 0.1704, 0.3555, 0.85], ["C", "2a", 0.2312, 0.6321, 0.0534], ["C", "2a", 0.3006, 0.8671, 0.445], ["C", "2a", 0.2943, 0.1987, 0.9149], ["C", "2a", 0.3535, 0.4744, 0.1157], ["C", "2a", 0.3843, 0.2594, 0.0477], ["H", "2a", 0.0818, 0.0674, 0.6153], ["H", "2a", 0.194, 0.2107, 0.4684], ["H", "2a", 0.2076, 0.7981, 0.1061], ["H", "2a", 0.3176, 0.0336, 0.8611], ["H", "2a", 0.4258, 0.5182, 0.2192], ["H", "2a", 0.4802, 0.1384, 0.0994], ["O", "2a", 0.1014, 0.9225, 0.5595], ["N", "2a", 0.0708, 0.3232, 0.7183], ["S", "2a", 0.0209, 0.2229, 0.1835], ["F", "2a", 0.2684, 0.6235, 0.4223], ["F", "2a", 0.3612, 0.9484, 0.3421], ["F", "2a", 0.4131, 0.8864, 0.5653]], "relaxed_in": "r²SCAN+rVV10", "starting_structure": "a measured one from the Crystallography Open Database"}, "ground_state": {"method": "r²SCAN+rVV10", "program": "our DFT code", "energy_above_hull_meV_per_atom": 281, "magnetic_order": "none"}, "notes_on_the_results": {"notes": ["The basins leave out 5% of the cell, where the density is under 0.001 electrons per bohr³.", "The remaining notes are on the crystal's structure and ground state.", "Its volume ends 8% smaller than in the measured structure from which it began. The calculation leaves out thermal and zero-point expansion."]}, "run_times": {"this_property": ["Our DFT code, r²SCAN+rVV10 single point with Bader charges (42 atoms, 96 k-points): 40 s on 16 vCPUs (AMD EPYC)."]}}